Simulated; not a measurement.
{"formula": "Rb2KPaSe4", "space_group": "P2/m", "property": "refractive index and optical absorption", "method": {"name": "r²SCAN+rVV10 by independent particles, moved to HSE06's gap, without excitons, local fields, phonons or spin–orbit coupling", "program": "dft", "known_error": "In our tests on 54 crystals with direct gaps over 1.2 eV, it missed the refractive index measured below the gap by 3% on average, while Abbe numbers were about a quarter too high, and absorption near the edge was often only half the measured."}, "notes": ["If p, d or f levels of Pa form a band edge, spin–orbit coupling mixes them, which can brighten a weak or forbidden transition, though not one that parity forbids, and can shrink the spread between polarisations. r²SCAN+rVV10 misplaces the f levels of Pa, so the transitions from or to them are unreliable.", "The onsets share the error of HSE06's gap. In our three tests on gaps that end in an empty f level, HSE06 without spin–orbit coupling lay 0 to 1.1 eV above the measured optical gap.", "Coordinates of k are in the reciprocal axes of the conventional cell.", "The remaining notes are on the crystal's structure and ground state.", "Few compounds of Pa have been made, so a missing competing phase is likelier than usual.", "The gap in r²SCAN+rVV10 is typically 20 to 30% too narrow, by our tests.", "With spin–orbit coupling a gap in r²SCAN+rVV10 is usually too narrow, so it needn't be nearer the real one than the gap without."], "caution": "Some of these results are doubtful; see the notes after them.", "structure": {"cell": {"a": 7.877, "b": 4.364, "c": 8.149, "beta": 107.56}, "sites": [["Rb", "1a", 0, 0, 0], ["Rb", "1e", 0.5, 0.5, 0], ["K", "1f", 0, 0.5, 0.5], ["Pa", "1g", 0.5, 0, 0.5], ["Se", "2m", 0.286, 0, 0.7016], ["Se", "2n", 0.2985, 0.5, 0.3043]], "relaxed_in": "r²SCAN+rVV10", "starting_structure": "a calculated one from the Alexandria database"}, "values": {"refractive_index_at_long_wavelengths": 2.17, "electronic_permittivity": 4.69, "refractive_index_at_589_nm": 2.33, "refractive_index_at_589_nm_by_polarisation": {"at 53° from a": 2.14, "along b": 2.41, "at 36° from c": 2.43}, "birefringence_at_long_wavelengths": 0.221, "birefringence_at_589_nm": 0.294, "abbe_number": null, "onset_of_direct_absorption_at_1_per_μm_eV": 2.62, "onset_above_band_gap_eV": 0.39, "onset_of_direct_absorption_at_10_per_μm_eV": 3.21, "direct_absorption_at_589_nm_per_μm": 0, "efficiency_of_an_ideal_solar_cell_0.5_μm_thick_by_direct_absorption_percent": 8.6}, "ground_state": {"method": "r²SCAN+rVV10", "program": "dft", "energy_above_hull_meV_per_atom": 27, "magnetic_order": "none"}, "notes_on_the_results": {"notes": ["Every transition is moved up by 1.00 eV, which makes the least direct gap 2.49 eV, as in HSE06. The band gap in HSE06 is 2.23 eV, and without phonons nothing is absorbed between the two.", "The transition across r²SCAN+rVV10's least direct gap, at the zone-boundary point k = (0.5, 0, −0.5), is forbidden or nearly so: its Kane energy 2|p|²/m is under 0.01 eV. The first transition at that point whose mean Kane energy is 1 eV or more lies 2.00 eV higher.", "Some polarisation reaches 1 per μm at 2.59 eV, and at 2.97 eV all of them do, a spread of 0.38 eV. The first polarisation lies along b and the last at 51° from a, 90° apart.", "Up to 9 eV, the mean ε₂, smoothed by 0.1 eV, has peaks of 4.2 at 3.8 eV, 3.0 at 4.4 eV, 7.1 at 5.4 eV and 4.0 at 6.9 eV.", "The mean index rises by 0.2217 from 656 to 486 nm, for an Abbe number of 6.0, which doesn't count, since the crystal absorbs at or near those wavelengths.", "Sunlight (AM1.5G) offers 10.1 mA/cm² above the band gap of 2.23 eV, of which a film 500 nm thick on a mirror, with no reflection at its front, absorbs 4.9 by direct transitions. With only the radiative loss of a perfect absorber with that gap, a film's efficiency would be 8.6%.", "Spin–orbit coupling, which is left out, narrows the least direct gap by 0.20 eV, and may move the onsets by as much."]}, "run_times": {"this_property": ["HSE06 single point with band energies (8 atoms, 54 k-points, bands at 7 k-points): 81 s on 16 vCPUs (AMD EPYC).", "r²SCAN+rVV10 single point with independent-particle optics (8 atoms, 60 k-points, 30-point k-mesh for the optics, 111 bands, k·p interpolation between the k-points): 52 s on 4 vCPUs (Intel Xeon).", "r²SCAN+rVV10 single point with independent-particle optics (8 atoms, 60 k-points, 1 k-point for the optics, 26 empty bands): 34 s on 4 vCPUs (Intel Xeon).", "Together these used 27 vCPU-minutes."]}}